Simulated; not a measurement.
{"material": "HfO2 with Al on 12.5% of the cation sites and compensating vacancies on 3.12% of the O sites, with the dopants clustered on neighbouring sites, stress-free", "wanted": "its permittivity, stiffness and piezoelectric constants", "series": ["HfO2 with 4 Al on cation sites and 2 anion vacancies, in a cell of 32 formula units, stress-free: the dopants' arrangement changes", "HfO2 with 4 X on cation sites and 2 anion vacancies, in a cell of 32 formula units, with the dopants clustered on neighbouring sites, stress-free: the element X changes"], "method": "Plane-wave PAW DFT in our DFT code, at 0 K, in a neutral periodic cell of 32 formula units, Hf28Al4O62, with a smooth cutoff centred at 570 eV (510 in HSE06). Structures were searched with the learned potential PET-MAD, and relaxed on the forces of r²SCAN+rVV10. Vacancies and guest anions are on the lowest sites that a search of each stress-free phase found. The search for the tetragonal phase leans against forms in which Hf and Zr lose their eighth bond, so such a form can lie lower. The cell's edges are relaxed and its angles held, but for the monoclinic one. Values in r²SCAN, PBEsol, LDA and HSE06 are each relaxed again in that functional, on its own lattice. Gaps are between the last filled and the first empty level on four k-points that include Γ, after a search for lower electronic states. Optical permittivities and Born charges are by perturbation theory, on k-points that our DFT code refines. The ions' harmonic response, the stiffness and the Berry phases are by finite differences on the k-point (¼, ¼, ¼), and in HSE06 on those four points.", "definitions": "Permittivities are relative and at fixed strain, stiffnesses are at fixed field, and piezoelectric constants are the proper ones. All are those of one domain, with no part from moving walls, hopping defects or a change of phase. Axes 1, 2 and 3 are x, y and z, which lie along or near each cell's a, b and c. In the polar phase a is the long axis, and c points along the polarisation as counted from the fluorite structure. The tetragonal phase has a cell like the fluorite's, and its fourfold axis is that of its largest shift, which is usually a. d33f is along c, with the plane across it clamped. A mean is a third of the trace. The effective polar frequency is that at which one vibration with all the Born charges' strength would give the ions' part of the permittivity. The shifts are means along axis 3, for a field or a strain along it, and linearity is tested only there. Coordinations are Hoppe's effective ones.", "known_errors": ["Mean errors of r²SCAN+rVV10 against measurements at room temperature, with marks that were set beforehand: monoclinic and polar fluorites' static permittivity, 17% on 4 values (mark 25%); bulk yttria-stabilised zirconia's static permittivity, 21% on 4 values (mark 20%) and 44% on 1 change with doping, which misses; doped tetragonal and cubic films' static permittivity, 41% on 6 values (mark 25%), which misses; yttria-stabilised zirconia's optical permittivity, 9% on 1 value (mark 10%).", "For HfO2 and its alloys alone, the sizes were off by these amounts: static permittivity −31 to +145% (8 values).", "For ZrO2 and its alloys alone, the sizes were off by these amounts: static permittivity −11 to +27% (6 values); optical permittivity +9% (1 value).", "Laboratories differ by up to about half on these permittivities. Stiffnesses, piezoelectric constants, strained films and uncompensated vacancies weren't checked against measurements.", "Against denser k-meshes, in one or two doped cells, the semilocal permittivities, stiffnesses and e33 moved by 0.2% at most, and the shears' e by under 2%, but the one k-point splits tetragonal HfO2's two equal principal values by up to 6%.", "In 16 polar cells VASP, along our DFT code's patterns of shifts, differed on average by 2.9% in the ions' part of ε33, 3.7% in e33 and 0.6% in C33.", "In 3 doped hafnias, the standard deviation between two or three quasi-random arrangements was 0 to 2% in the monoclinic phase's mean static permittivity, 1 to 5% in the polar one's, 18 to 39% in the tetragonal one's and 7 to 43% in e33.", "In 5 doped zirconias, the standard deviation between two or three quasi-random arrangements was 0 to 1% in the monoclinic phase's mean static permittivity, 1 to 10% in the polar one's, 2 to 7% in the tetragonal one's and 3 to 32% in e33."], "doubts": ["Some of these results are doubtful; see the notes after them."], "phases": {"polar orthorhombic (Pca2₁)": {"mean_static_permittivity": {"r²SCAN+rVV10": 19.9, "r²SCAN": 20.5, "PBEsol": 21.2, "LDA": 20.3, "HSE06": 19.9}, "static_permittivity_11_22_33": {"r²SCAN+rVV10": [17.3, 21.2, 21.3], "r²SCAN": [17.8, 21.9, 21.8], "PBEsol": [18.4, 22.8, 22.4], "LDA": [17.6, 21.8, 21.5], "HSE06": [17.2, 21.0, 21.4]}, "mean_optical_permittivity": {"r²SCAN+rVV10": 4.51, "r²SCAN": 4.48, "PBEsol": 4.89, "LDA": 4.91, "HSE06": 4.21}, "e33_C_per_m2": {"r²SCAN+rVV10": -1.5, "r²SCAN": -1.41, "PBEsol": -1.48, "LDA": -1.61, "HSE06": -1.44}, "e31_C_per_m2": {"r²SCAN+rVV10": -1.48, "r²SCAN": -1.69, "PBEsol": -1.48, "LDA": -1.3, "HSE06": -1.76}, "e32_C_per_m2": {"r²SCAN+rVV10": -1.1, "r²SCAN": -1.05, "PBEsol": -1.1, "LDA": -1.16, "HSE06": -1.04}, "e15_C_per_m2": {"r²SCAN+rVV10": -0.24, "r²SCAN": -0.28, "PBEsol": -0.25, "LDA": -0.2, "HSE06": -0.3}, "e24_C_per_m2": {"r²SCAN+rVV10": 0.46, "r²SCAN": 0.45, "PBEsol": 0.48, "LDA": 0.46, "HSE06": 0.39}, "d33_pm_per_V": {"r²SCAN+rVV10": -3.0, "r²SCAN": -2.6, "PBEsol": -3.0, "LDA": -3.3, "HSE06": -2.8}, "d31_pm_per_V": {"r²SCAN+rVV10": -3.4, "r²SCAN": -4.7, "PBEsol": -3.6, "LDA": -2.3, "HSE06": -5.3}, "d32_pm_per_V": {"r²SCAN+rVV10": -0.7, "r²SCAN": -0.4, "PBEsol": -0.8, "LDA": -1.1, "HSE06": -0.2}, "d15_pm_per_V": {"r²SCAN+rVV10": -3.7, "r²SCAN": -4.5, "PBEsol": -4.2, "LDA": -3.0, "HSE06": -4.9}, "d24_pm_per_V": {"r²SCAN+rVV10": 5.1, "r²SCAN": 5.1, "PBEsol": 5.8, "LDA": 5.3, "HSE06": 4.4}, "d33f_pm_per_V": {"r²SCAN+rVV10": -4.03, "r²SCAN": -3.8, "PBEsol": -4.18, "LDA": -4.31, "HSE06": -3.89}, "C11_C22_C33_GPa": {"r²SCAN+rVV10": [323, 377, 373], "r²SCAN": [301, 374, 369], "PBEsol": [306, 358, 355], "LDA": [336, 374, 374], "HSE06": [289, 377, 369]}, "C23_C13_C12_GPa": {"r²SCAN+rVV10": [126, 93, 132], "r²SCAN": [124, 83, 125], "PBEsol": [121, 91, 126], "LDA": [129, 108, 139], "HSE06": [122, 75, 121]}, "C44_C55_C66_GPa": {"r²SCAN+rVV10": [92, 65, 120], "r²SCAN": [91, 62, 114], "PBEsol": [85, 58, 112], "LDA": [88, 66, 122], "HSE06": [93, 60, 113]}, "Hill_bulk_and_shear_moduli_GPa": {"r²SCAN+rVV10": [196, 100], "r²SCAN": [188, 97], "PBEsol": [187, 93], "LDA": [202, 99], "HSE06": [183, 97]}, "gap_eV": {"r²SCAN+rVV10": 4.38, "r²SCAN": 4.45, "PBEsol": 3.92, "LDA": 3.87, "HSE06": 5.59}, "lattice_constants_A": {"r²SCAN+rVV10": [5.229, 4.973, 5.023], "r²SCAN": [5.25, 4.984, 5.039], "PBEsol": [5.227, 4.975, 5.022], "LDA": [5.174, 4.936, 4.977], "HSE06": [5.251, 4.987, 5.043]}, "what_explains_them_in_r²SCAN+rVV10": {"volume_per_cation_site_A3": 32.65, "density_g_per_cm3": 9.69, "by_element": {"Al": {"coordination": 4.9, "bond_A": 1.876, "bader_charge_e": 2.58, "mean_born_charge_e": 3.22, "shift_against_O_pm_per_MV_per_cm": 0.37, "shift_against_O_pm_per_percent_of_strain": -0.82}, "Hf": {"coordination": 6.5, "bond_A": 2.119, "bader_charge_e": 2.73, "mean_born_charge_e": 5.12, "shift_against_O_pm_per_MV_per_cm": 0.73, "shift_against_O_pm_per_percent_of_strain": -1.09}, "O": {"coordination": 3.2, "bond_A": 2.082, "bader_charge_e": -1.4, "mean_born_charge_e": -2.52}}, "largest_shear_stress_that_the_held_shape_leaves_GPa": 1.4, "anions'_mean_polar_shift_A": 0.234, "vacancies'_and_guest_anions'_sites": [{"what": "anion vacancy", "bonded_sites": ["Al", "Al", "Al", "Al"], "nearest_dopant_A": 2.1, "nearest_vacancy_A": 2.5}, {"what": "anion vacancy", "bonded_sites": ["Al", "Al", "Hf", "Hf"], "nearest_dopant_A": 2.1, "nearest_vacancy_A": 2.5}], "effective_polar_frequency_per_cm": 314, "ions'_part_of_the_permittivity_33": {"linear": 16.8, "between fields of ±1 MV/cm": 16.8}, "with_the_ions_clamped": {"e33_C_per_m2": 0.52, "C33_GPa": 446}, "ions'_part_of_e33_C_per_m2": {"linear": -2.02, "between strains of ±0.5%": -2.02}}}, "tetragonal (P4₂/nmc)": {"mean_static_permittivity": {"r²SCAN+rVV10": 26.6, "r²SCAN": 26.7, "PBEsol": 28.4, "LDA": 31.3, "HSE06": 24.4}, "static_permittivity's_principal_values": {"r²SCAN+rVV10": [17.2, 28.1, 34.6], "r²SCAN": [17.6, 27.1, 35.3], "PBEsol": [18.3, 28.8, 38.3], "LDA": [18.3, 28.0, 47.4], "HSE06": [17.2, 24.6, 31.4]}, "mean_optical_permittivity": {"r²SCAN+rVV10": 4.48, "r²SCAN": 4.44, "PBEsol": 4.84, "LDA": 4.89, "HSE06": 4.18}, "Hill_bulk_and_shear_moduli_GPa": {"r²SCAN+rVV10": [164, 65]}, "gap_eV": {"r²SCAN+rVV10": 4.83, "r²SCAN": 4.9, "PBEsol": 4.31, "LDA": 4.16, "HSE06": 6.11}, "lattice_constants_A": {"r²SCAN+rVV10": [5.192, 5.014, 5.036], "r²SCAN": [5.221, 5.029, 5.048], "PBEsol": [5.189, 5.017, 5.038], "LDA": [5.109, 4.97, 4.998], "HSE06": [5.225, 5.038, 5.054]}, "share_of_Hf_and_Zr_with_eight_bonds_of_those_that_vacancies_allow": {"r²SCAN+rVV10": 0.48, "r²SCAN": 0.38, "PBEsol": 0.43, "LDA": 0.57, "HSE06": 0.33}, "what_explains_them_in_r²SCAN+rVV10": {"volume_per_cation_site_A3": 32.78, "density_g_per_cm3": 9.654, "by_element": {"Al": {"coordination": 4.4, "bond_A": 1.826, "bader_charge_e": 2.58, "mean_born_charge_e": 3.14, "shift_against_O_pm_per_MV_per_cm": 1.04}, "Hf": {"coordination": 6.4, "bond_A": 2.121, "bader_charge_e": 2.73, "mean_born_charge_e": 5.1, "shift_against_O_pm_per_MV_per_cm": 1.16}, "O": {"coordination": 3.1, "bond_A": 2.075, "bader_charge_e": -1.4, "mean_born_charge_e": -2.51}}, "largest_shear_stress_that_the_held_shape_leaves_GPa": 1.2, "anions'_mean_tetragonal_shift_along_a_b_c_A": [0.33, 0.0, 0.02], "vacancies'_and_guest_anions'_sites": [{"what": "anion vacancy", "bonded_sites": ["Al", "Al", "Al", "Al"], "nearest_dopant_A": 2.1, "nearest_vacancy_A": 4.4}, {"what": "anion vacancy", "bonded_sites": ["Al", "Hf", "Hf", "Hf"], "nearest_dopant_A": 2.1, "nearest_vacancy_A": 4.4}], "effective_polar_frequency_per_cm": 259, "ions'_part_of_the_permittivity_33": {"linear": 26.8, "between fields of ±1 MV/cm": 26.8}}}, "monoclinic (P2₁/c)": {"mean_static_permittivity": {"r²SCAN+rVV10": 16.7, "r²SCAN": 17.2, "PBEsol": 17.4, "LDA": 16.6, "HSE06": 17.0}, "static_permittivity's_principal_values": {"r²SCAN+rVV10": [14.5, 16.5, 19.1], "r²SCAN": [15.0, 16.9, 19.8], "PBEsol": [15.2, 17.2, 19.9], "LDA": [14.4, 16.6, 18.9], "HSE06": [14.9, 16.4, 19.5]}, "mean_optical_permittivity": {"r²SCAN+rVV10": 4.39, "r²SCAN": 4.36, "PBEsol": 4.74, "LDA": 4.77, "HSE06": 4.1}, "Hill_bulk_and_shear_moduli_GPa": {"r²SCAN+rVV10": [197, 92]}, "gap_eV": {"r²SCAN+rVV10": 4.26, "r²SCAN": 4.34, "PBEsol": 3.79, "LDA": 3.73, "HSE06": 5.48}, "lattice_constants_A": {"r²SCAN+rVV10": [5.253, 5.072, 5.109], "r²SCAN": [5.271, 5.088, 5.118], "PBEsol": [5.249, 5.071, 5.117], "LDA": [5.195, 5.022, 5.08], "HSE06": [5.274, 5.101, 5.115]}, "what_explains_them_in_r²SCAN+rVV10": {"angles_deg": [90.0, 90.0, 100.0], "volume_per_cation_site_A3": 33.51, "density_g_per_cm3": 9.441, "by_element": {"Al": {"coordination": 5.1, "bond_A": 1.907, "bader_charge_e": 2.59, "mean_born_charge_e": 3.33, "shift_against_O_pm_per_MV_per_cm": 0.48}, "Hf": {"coordination": 6.5, "bond_A": 2.115, "bader_charge_e": 2.72, "mean_born_charge_e": 5.02, "shift_against_O_pm_per_MV_per_cm": 0.49}, "O": {"coordination": 3.3, "bond_A": 2.087, "bader_charge_e": -1.39, "mean_born_charge_e": -2.48}}, "largest_shear_stress_that_the_held_shape_leaves_GPa": 2.4, "vacancies'_and_guest_anions'_sites": [{"what": "anion vacancy", "bonded_sites": ["Al", "Al", "Al", "Al"], "nearest_dopant_A": 2.1, "nearest_vacancy_A": 2.9}, {"what": "anion vacancy", "bonded_sites": ["Al", "Hf", "Hf"], "nearest_dopant_A": 2.1, "nearest_vacancy_A": 2.9}], "effective_polar_frequency_per_cm": 346, "ions'_part_of_the_permittivity_33": {"linear": 12.3, "between fields of ±1 MV/cm": 12.3}}}}, "changes": {"from": "HfO2 with Al on 12.5% of the cation sites and compensating vacancies on 3.12% of the O sites, stress-free", "the polar phase's mean static permittivity": {"r²SCAN+rVV10": -3.4, "r²SCAN": -3.5, "PBEsol": -3.4, "LDA": -2.3, "HSE06": -3.5, "methods_agree_on_the_sign": "yes"}, "the polar phase's e33, in C/m²": {"r²SCAN+rVV10": 0.94, "r²SCAN": 1.02, "PBEsol": 0.88, "LDA": 0.48, "HSE06": 0.91, "methods_agree_on_the_sign": "yes"}, "the polar phase's d33 with its plane clamped, in pm/V": {"r²SCAN+rVV10": 3.02, "r²SCAN": 3.53, "PBEsol": 2.99, "LDA": 1.52, "HSE06": 3.06, "methods_agree_on_the_sign": "yes"}, "the tetragonal phase's mean static permittivity": {"r²SCAN+rVV10": -5.5, "r²SCAN": -2.9, "PBEsol": -3.9, "LDA": 4.9, "HSE06": -3.4, "methods_agree_on_the_sign": "no", "note": "In at least one method the other case's tetragonal cell is far from its pure phase."}, "the monoclinic phase's mean static permittivity": {"r²SCAN+rVV10": -0.5, "r²SCAN": -0.7, "PBEsol": -0.7, "LDA": -0.6, "HSE06": -0.3, "methods_agree_on_the_sign": "yes"}}, "r²SCAN+rVV10_structure_of_the_polar_phase": {"cell_A": [[10.458, 0.0, 0.0], [0.0, 9.946, 0.0], [0.0, 0.0, 10.046]], "fractional_positions": {"Al": "0.9814 0.0250 0.9657; 0.0219 0.7521 0.7455; 0.7727 0.0152 0.7188; 0.6917 0.7243 0.0073", "Hf": "0.9869 0.9843 0.5130; 0.0337 0.7522 0.2664; 0.9753 0.4985 0.9963; 0.9854 0.4942 0.4985; 0.0137 0.2605 0.7481; 0.0160 0.2533 0.2459; 0.7731 0.9928 0.2538; 0.7377 0.7634 0.5158; 0.7695 0.4980 0.7516; 0.7638 0.4934 0.2454; 0.7383 0.2411 0.9944; 0.7364 0.2631 0.4973; 0.4766 0.9945 0.9943; 0.4893 0.9890 0.5076; 0.5169 0.7599 0.7620; 0.5284 0.7560 0.2595; 0.4814 0.4819 0.9996; 0.4874 0.4952 0.5014; 0.5197 0.2574 0.7457; 0.5189 0.2551 0.2520; 0.2647 0.9983 0.7450; 0.2747 0.9871 0.2560; 0.2140 0.7554 0.9960; 0.2369 0.7603 0.5156; 0.2632 0.4923 0.7530; 0.2672 0.4893 0.2495; 0.2284 0.2567 0.0024; 0.2350 0.2600 0.4967", "O": "0.8822 0.8582 0.6572; 0.8757 0.8479 0.3763; 0.9320 0.6051 0.8197; 0.8188 0.5904 0.5734; 0.9342 0.5855 0.3178; 0.8085 0.5984 0.0682; 0.8642 0.3559 0.8702; 0.8850 0.3535 0.6205; 0.8669 0.3535 0.3693; 0.8826 0.3502 0.1177; 0.9194 0.0867 0.8094; 0.8161 0.0865 0.5595; 0.9410 0.0822 0.3214; 0.8340 0.0591 0.0633; 0.6029 0.8639 0.9140; 0.6396 0.9055 0.6488; 0.6252 0.8974 0.3863; 0.6947 0.8417 0.1468; 0.6783 0.6512 0.8373; 0.5701 0.6660 0.5827; 0.6829 0.6482 0.3449; 0.5601 0.6414 0.0874; 0.6157 0.3815 0.8774; 0.6357 0.3990 0.6259; 0.6157 0.3910 0.3747; 0.6366 0.3807 0.1220; 0.6830 0.1422 0.8142; 0.5687 0.1640 0.5657; 0.6890 0.1594 0.3175; 0.5814 0.1388 0.0801; 0.3428 0.8648 0.8820; 0.3858 0.8556 0.6345; 0.3732 0.8496 0.3850; 0.4083 0.8648 0.1351; 0.4286 0.5912 0.8266; 0.3193 0.5891 0.5750; 0.4331 0.5898 0.3232; 0.3083 0.5904 0.0692; 0.3617 0.3507 0.8740; 0.3847 0.3555 0.6248; 0.3685 0.3554 0.3753; 0.3848 0.3520 0.1260; 0.4323 0.0902 0.8170; 0.3174 0.0882 0.5692; 0.4393 0.0881 0.3285; 0.3167 0.0929 0.0760; 0.0507 0.8720 0.9000; 0.1292 0.8885 0.6467; 0.1268 0.8972 0.3922; 0.1448 0.8805 0.1429; 0.1733 0.6648 0.8149; 0.0619 0.6652 0.5735; 0.1850 0.6543 0.3368; 0.0592 0.6547 0.0870; 0.1122 0.3966 0.8746; 0.1337 0.3938 0.6249; 0.1166 0.3917 0.3747; 0.1325 0.3907 0.1257; 0.1735 0.1536 0.8249; 0.0698 0.1558 0.5718; 0.1874 0.1602 0.3160; 0.0630 0.1527 0.0591"}}, "notes_on_the_results": {"doubts": ["In every method the tetragonal cell has distorted with the cell's own period, and only 33 to 57% of the Hf and Zr that could have eight bonds keep them. That can halve its permittivity."]}, "run_times": ["one phase's search with PET-MAD, and its r²SCAN+rVV10 relaxations in our DFT code, 6 runs (94 atoms): 674 to 3,478 s each on 8 vCPUs (AMD EPYC, Intel Xeon).", "r²SCAN+rVV10 relaxations and responses to fields and strains, for 3 phases, in our DFT code (94 atoms): 4,308 s on 16 vCPUs (AMD EPYC).", "the phases relaxed again in r²SCAN, in our DFT code, with steps from PET-MAD (94 atoms): 227 s on 8 vCPUs (Intel Xeon).", "r²SCAN relaxations and responses to fields and strains, for 3 phases, in our DFT code (94 atoms): 3,813 s on 16 vCPUs (AMD EPYC 9755).", "the phases relaxed again in PBEsol, in our DFT code, with steps from PET-MAD (94 atoms): 144 s on 8 vCPUs (Intel Xeon).", "PBEsol relaxations and responses to fields and strains, for 3 phases, in our DFT code (94 atoms): 1,681 s on 16 vCPUs (Intel Xeon 6975P-C).", "the phases relaxed again in LDA, in our DFT code, with steps from PET-MAD (94 atoms): 222 s on 8 vCPUs (Intel Xeon).", "LDA relaxations and responses to fields and strains, for 3 phases, in our DFT code (94 atoms): 1,192 s on 16 vCPUs (AMD EPYC 9R45).", "HSE06 relaxations and responses to fields and strains, for 3 phases, in our DFT code (94 atoms): 485 s on one H100."]}